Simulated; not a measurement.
{"series": "Core levels after adsorption of trimethylsilyl compounds, Me3SiX, on Ru(0001), with a full layer of H in fcc hollows", "what_changes": "the group X", "about": "These values are gathered from the members' own records, and the series may have further members that aren't given here. A pair of members is compared in the methods that have both. The methods disagree on it if two put it in opposite orders, each by more than any stated margin, and it's otherwise too close to tell if one is within that margin. Signs are counted likewise. A percentage is null where the mean size is within the margin. Agreement between methods doesn't show that they're right.", "quantities": [{"quantity": "Si 2p3/2 binding energy from the Fermi level, in eV", "methods_and_checks": ["Plane-wave PAW DFT in VASP 6.6.1, as the difference of total energies with and without a core hole, corrected on a surface for the hole's periodic images. Each functional takes the same structure, which r²SCAN+rVV10 in our DFT code relaxed, mostly from a learned potential's proposal. Each element's binding energies are tied to one measured line, so the functionals' agreement on their size shows little, and it's their changes between members that test them. The runs have a frozen core, and on our test molecules r²SCAN's 2p shifts of Al, Si, P and S were on average 6 to 7% larger than all-electron PySCF's, by up to 0.6 eV, and some metals' were off by as large a share or more. A small shift whose initial- and final-state parts nearly cancel can be off by a larger one. A member with unlike atoms of an element gives the sort that its note names. Unless the quantity names an element, that atom can be of another element from one member to the next, as the one that binds comes first. Outside metals each face has its own zero, its vacuum level, so a change of binding energy between faces includes that of their potentials, and spectra wouldn't show it as it stands. Members can differ in their site and coverage, and their own records have the known errors."], "members": [{"member": "SiMe3(NMe2)", "note": "2p3/2 of Si in SiMe3(NMe2) (which has no bond to the surface), bonded to N and 3 C; its own record has a doubt; its sort is unchecked against measurements. With a hole in every cell the work function is under 2 eV, so the species probably draws too many electrons.", "r²SCAN": 100.17, "RPBE": 100.22, "PBEsol": 100.16}, {"member": "SiMe3(NEt2)", "note": "2p3/2 of Si in SiMe3(NEt2) (which has no bond to the surface), bonded to N and 3 C; its own record has a doubt; its sort is unchecked against measurements. With a hole in every cell the work function is under 2 eV, so the species probably draws too many electrons.", "r²SCAN": 100.1, "RPBE": 100.17, "PBEsol": 100.11}, {"member": "SiMe3(NC4H8)", "note": "2p3/2 of Si in SiMe3(NC4H8) (which has no bond to the surface), bonded to N and 3 C; its own record has a doubt; its sort is unchecked against measurements. With a hole in every cell the work function is under 2 eV, so the species probably draws too many electrons.", "r²SCAN": 100.11, "RPBE": 100.15, "PBEsol": 100.1}], "agreement": {"margin": 0.1, "all methods": {"on_each_member's_sign": {"agree": 3, "disagree": 0}, "on_each_pair's_order": {"agree": 0, "disagree": 0, "too_close_to_tell": 3}}, "RPBE against r²SCAN": {"on_each_member's_sign": {"agree": 3, "disagree": 0}, "on_each_pair's_order": {"agree": 0, "disagree": 0, "too_close_to_tell": 3}, "mean_difference": 0.0533, "mean_absolute_difference_as_percent_of_the_mean_size": 0.1, "mean_absolute_difference_in_changes_between_members_as_percent_of_their_mean_size": null}, "PBEsol against r²SCAN": {"on_each_member's_sign": {"agree": 3, "disagree": 0}, "on_each_pair's_order": {"agree": 0, "disagree": 0, "too_close_to_tell": 3}, "mean_difference": -0.00333, "mean_absolute_difference_as_percent_of_the_mean_size": 0.0, "mean_absolute_difference_in_changes_between_members_as_percent_of_their_mean_size": null}}}, {"quantity": "shift of the named atom's line from the free molecule's, in eV", "methods_and_checks": ["Plane-wave PAW DFT in VASP 6.6.1, as the difference of total energies with and without a core hole, corrected on a surface for the hole's periodic images. Each functional takes the same structure, which r²SCAN+rVV10 in our DFT code relaxed, mostly from a learned potential's proposal. Each element's binding energies are tied to one measured line, so the functionals' agreement on their size shows little, and it's their changes between members that test them. The runs have a frozen core, and on our test molecules r²SCAN's 2p shifts of Al, Si, P and S were on average 6 to 7% larger than all-electron PySCF's, by up to 0.6 eV, and some metals' were off by as large a share or more. A small shift whose initial- and final-state parts nearly cancel can be off by a larger one. A member with unlike atoms of an element gives the sort that its note names. Unless the quantity names an element, that atom can be of another element from one member to the next, as the one that binds comes first. Outside metals each face has its own zero, its vacuum level, so a change of binding energy between faces includes that of their potentials, and spectra wouldn't show it as it stands. Members can differ in their site and coverage, and their own records have the known errors."], "members": [{"member": "SiMe3(NMe2)", "note": "2p3/2 of Si in SiMe3(NMe2) (which has no bond to the surface), bonded to N and 3 C; counted from free SiMe3(NMe2)'s Si bonded to N and 3 C; its own record has a doubt; its sort is unchecked against measurements. With a hole in every cell the work function is under 2 eV, so the species probably draws too many electrons.", "r²SCAN": -0.68, "RPBE": -0.73, "PBEsol": -0.67}, {"member": "SiMe3(NEt2)", "note": "2p3/2 of Si in SiMe3(NEt2) (which has no bond to the surface), bonded to N and 3 C; counted from free SiMe3(NEt2)'s Si bonded to N and 3 C; its own record has a doubt; its sort is unchecked against measurements. With a hole in every cell the work function is under 2 eV, so the species probably draws too many electrons.", "r²SCAN": -0.66, "RPBE": -0.67, "PBEsol": -0.62}, {"member": "SiMe3(NC4H8)", "note": "2p3/2 of Si in SiMe3(NC4H8) (which has no bond to the surface), bonded to N and 3 C; counted from free SiMe3(NC4H8)'s Si bonded to N and 3 C; its own record has a doubt; its sort is unchecked against measurements. With a hole in every cell the work function is under 2 eV, so the species probably draws too many electrons.", "r²SCAN": -0.59, "RPBE": -0.63, "PBEsol": -0.58}], "agreement": {"margin": 0.1, "all methods": {"on_each_member's_sign": {"agree": 3, "disagree": 0}, "on_each_pair's_order": {"agree": 0, "disagree": 0, "too_close_to_tell": 3}}, "RPBE against r²SCAN": {"on_each_member's_sign": {"agree": 3, "disagree": 0}, "on_each_pair's_order": {"agree": 0, "disagree": 0, "too_close_to_tell": 3}, "mean_difference": -0.0333, "mean_absolute_difference_as_percent_of_the_mean_size": 5.2, "mean_absolute_difference_in_changes_between_members_as_percent_of_their_mean_size": null}, "PBEsol against r²SCAN": {"on_each_member's_sign": {"agree": 3, "disagree": 0}, "on_each_pair's_order": {"agree": 0, "disagree": 0, "too_close_to_tell": 3}, "mean_difference": 0.02, "mean_absolute_difference_as_percent_of_the_mean_size": 3.1, "mean_absolute_difference_in_changes_between_members_as_percent_of_their_mean_size": null}}}, {"quantity": "N 1s binding energy from the Fermi level, in eV", "methods_and_checks": ["Plane-wave PAW DFT in VASP 6.6.1, as the difference of total energies with and without a core hole, corrected on a surface for the hole's periodic images. Each functional takes the same structure, which r²SCAN+rVV10 in our DFT code relaxed, mostly from a learned potential's proposal. Each element's binding energies are tied to one measured line, so the functionals' agreement on their size shows little, and it's their changes between members that test them. The runs have a frozen core, and on our test molecules r²SCAN's 2p shifts of Al, Si, P and S were on average 6 to 7% larger than all-electron PySCF's, by up to 0.6 eV, and some metals' were off by as large a share or more. A small shift whose initial- and final-state parts nearly cancel can be off by a larger one. A member with unlike atoms of an element gives the sort that its note names. Unless the quantity names an element, that atom can be of another element from one member to the next, as the one that binds comes first. Outside metals each face has its own zero, its vacuum level, so a change of binding energy between faces includes that of their potentials, and spectra wouldn't show it as it stands. Members can differ in their site and coverage, and their own records have the known errors."], "members": [{"member": "SiMe3(NMe2)", "note": "1s of N in SiMe3(NMe2) (which has no bond to the surface), bonded to 2 C and Si; its own record has a doubt; its sort is unchecked against measurements. With a hole in every cell the work function is under 2 eV, so the species probably draws too many electrons.", "r²SCAN": 397.84, "RPBE": 397.91, "PBEsol": 397.99}, {"member": "SiMe3(NEt2)", "note": "1s of N in SiMe3(NEt2) (which has no bond to the surface), bonded to 2 C and Si; its own record has a doubt; its sort is unchecked against measurements. With a hole in every cell the work function is under 2 eV, so the species probably draws too many electrons.", "r²SCAN": 397.6, "RPBE": 397.68, "PBEsol": 397.76}, {"member": "SiMe3(NC4H8)", "note": "1s of N in SiMe3(NC4H8) (which has no bond to the surface), bonded to 2 C and Si; its own record has a doubt; its sort is unchecked against measurements. With a hole in every cell the work function is under 2 eV, so the species probably draws too many electrons.", "r²SCAN": 397.53, "RPBE": 397.61, "PBEsol": 397.69}], "agreement": {"margin": 0.1, "all methods": {"on_each_member's_sign": {"agree": 3, "disagree": 0}, "on_each_pair's_order": {"agree": 2, "disagree": 0, "too_close_to_tell": 1}}, "RPBE against r²SCAN": {"on_each_member's_sign": {"agree": 3, "disagree": 0}, "on_each_pair's_order": {"agree": 2, "disagree": 0, "too_close_to_tell": 1}, "mean_difference": 0.0767, "mean_absolute_difference_as_percent_of_the_mean_size": 0.0, "mean_absolute_difference_in_changes_between_members_as_percent_of_their_mean_size": 3.2}, "PBEsol against r²SCAN": {"on_each_member's_sign": {"agree": 3, "disagree": 0}, "on_each_pair's_order": {"agree": 2, "disagree": 0, "too_close_to_tell": 1}, "mean_difference": 0.157, "mean_absolute_difference_as_percent_of_the_mean_size": 0.0, "mean_absolute_difference_in_changes_between_members_as_percent_of_their_mean_size": 3.2}}}, {"quantity": "C 1s binding energy from the Fermi level, in eV", "methods_and_checks": ["Plane-wave PAW DFT in VASP 6.6.1, as the difference of total energies with and without a core hole, corrected on a surface for the hole's periodic images. Each functional takes the same structure, which r²SCAN+rVV10 in our DFT code relaxed, mostly from a learned potential's proposal. Each element's binding energies are tied to one measured line, so the functionals' agreement on their size shows little, and it's their changes between members that test them. The runs have a frozen core, and on our test molecules r²SCAN's 2p shifts of Al, Si, P and S were on average 6 to 7% larger than all-electron PySCF's, by up to 0.6 eV, and some metals' were off by as large a share or more. A small shift whose initial- and final-state parts nearly cancel can be off by a larger one. A member with unlike atoms of an element gives the sort that its note names. Unless the quantity names an element, that atom can be of another element from one member to the next, as the one that binds comes first. Outside metals each face has its own zero, its vacuum level, so a change of binding energy between faces includes that of their potentials, and spectra wouldn't show it as it stands. Members can differ in their site and coverage, and their own records have the known errors."], "members": [{"member": "SiMe3(NMe2)", "note": "1s of C in SiMe3(NMe2) (which has no bond to the surface), bonded to 3 H and N; its sort is unchecked against measurements", "r²SCAN": 285.05, "RPBE": 285.08, "PBEsol": 285.01}, {"member": "SiMe3(NEt2)", "note": "1s of C in SiMe3(NEt2) (which has no bond to the surface), bonded to 2 H, N and C; its sort is unchecked against measurements", "r²SCAN": 284.8, "RPBE": 284.85, "PBEsol": 284.81}, {"member": "SiMe3(NC4H8)", "note": "1s of C in SiMe3(NC4H8) (which has no bond to the surface), bonded to 2 H, N and C; its own record has a doubt; its sort is unchecked against measurements. With a hole in every cell the work function is under 2 eV, so the species probably draws too many electrons.", "r²SCAN": 284.98, "RPBE": 285.03, "PBEsol": 285.0}], "agreement": {"margin": 0.1, "all methods": {"on_each_member's_sign": {"agree": 3, "disagree": 0}, "on_each_pair's_order": {"agree": 2, "disagree": 0, "too_close_to_tell": 1}}, "RPBE against r²SCAN": {"on_each_member's_sign": {"agree": 3, "disagree": 0}, "on_each_pair's_order": {"agree": 2, "disagree": 0, "too_close_to_tell": 1}, "mean_difference": 0.0433, "mean_absolute_difference_as_percent_of_the_mean_size": 0.0, "mean_absolute_difference_in_changes_between_members_as_percent_of_their_mean_size": 8.0}, "PBEsol against r²SCAN": {"on_each_member's_sign": {"agree": 3, "disagree": 0}, "on_each_pair's_order": {"agree": 2, "disagree": 0, "too_close_to_tell": 1}, "mean_difference": -0.00333, "mean_absolute_difference_as_percent_of_the_mean_size": 0.0, "mean_absolute_difference_in_changes_between_members_as_percent_of_their_mean_size": 24.0}}}]}